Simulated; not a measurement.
{"formula": "Cs2(SH)I", "space_group": "P2_1/m", "property": "orbital make-up of the electronic states", "method": {"name": "r²SCAN+rVV10, with Löwdin's projections of the states", "program": "our DFT code", "known_error": "In our tests on 61 crystals, our DFT code and VASP agreed within 0.05 eV on a centre and 1 point on a share nine times in ten, but another choice of orbitals often changes a share by 10 to 60% of itself, and typically moves a centre by 0.1 eV, or by 0.3 for an early metal's d and 0.7 for a metal's p."}, "notes": ["Our DFT code projects the states on free atoms' orbitals, made orthogonal by Löwdin's method, and our own script averages over energy, so counts and shares are approximate.", "A shell's centre is the mean energy of the middle 80% of its filled states, over all its element's atoms, and its marks are the means around their 10% and 90% points. Its count includes its share of the bonds, so a formally empty shell has one too.", "Energies are from the valence-band top, and states are counted down to −12 eV, or −17 for Cs 5p, S 3p and I 5p. A shell may have gaps between its marks, so its centre is a mean and needn't be a level. Weight in a distant band can pull a mark far out, and the centre too.", "The shares of the highest filled and the lowest empty state are means over any states that are degenerate with them. Those within 0.3 eV can differ, since a flatter band nearby can outweigh that state.", "The empty d shell of Cs isn't projected on, so the other atoms' shares take in part of that weight.", "These states are calculated without spin–orbit coupling, which would split Cs 5p and I 5p.", "The remaining notes are on the crystal's structure and ground state.", "The gap in r²SCAN+rVV10 is typically 20 to 30% too narrow, by our tests."], "caution": "Some of these results are doubtful; see the notes after them.", "structure": {"cell": {"a": 7.64, "b": 6.318, "c": 8.42, "beta": 122.58}, "sites": [["Cs", "2e", 0.2318, 0.25, 0.3407], ["Cs", "2e", 0.2602, 0.25, 0.8875], ["H", "2e", 0.7348, 0.25, 0.7248], ["S", "2e", 0.7431, 0.25, 0.8889], ["I", "2e", 0.7578, 0.25, 0.3867]], "relaxed_in": "r²SCAN+rVV10", "starting_structure": "a calculated one, made by putting other elements into a structure from the Materials Project or the Crystallography Open Database and relaxing it with the learned potential PET-OMat"}, "values": {"filled_shells": {"Cs 5p": {"electrons_per_atom": 6.0, "centre_eV": -7.68, "lower_mark_eV": -8.0, "upper_mark_eV": -7.4}, "H 1s": {"electrons_per_atom": 0.9, "centre_eV": -7.52, "lower_mark_eV": -11.8, "upper_mark_eV": -3.8}, "S 3p": {"electrons_per_atom": 5.0, "centre_eV": -0.97, "lower_mark_eV": null, "upper_mark_eV": -0.1}, "I 5p": {"electrons_per_atom": 5.7, "centre_eV": -1.25, "lower_mark_eV": -1.7, "upper_mark_eV": -0.9}}, "shares_within_0.3_eV_of_the_valence_band_top_percent": {"S 3p": 91, "I 5p": 5, "the rest": 4}, "shares_within_0.3_eV_of_the_conduction_band_bottom_percent": {"H 1s": 16, "S 3p": 12, "the rest": 71}, "shares_of_the_highest_filled_state_percent": {"S 3p": 94, "I 5p": 3, "the rest": 3}, "shares_of_the_lowest_empty_state_percent": {"H 1s": 17, "S 3p": 12, "the rest": 71}}, "ground_state": {"method": "r²SCAN+rVV10", "program": "our DFT code", "energy_above_hull_meV_per_atom": 17, "magnetic_order": "none"}, "notes_on_the_results": {"notes": ["Part of S 3p lies far down, among the s bands, which pull its lower mark down to −3.9 eV, so that isn't given as a value.", "The highest energy at which Cs 5p holds most of the states is −7.25 eV, and the next band begins 3.10 eV above that.", "The rest of the states lies in shells that aren't named, such as most elements' outer s, or in no orbital, as between the atoms. At the conduction-band bottom it is so large that the named shells are a poor description. Most metals' empty p shells aren't projected on, so their neighbours' counts and shares take in part of that weight.", "The remaining notes are on the crystal's structure and ground state.", "The crystal's relaxation moved far from the starting structure."]}, "run_times": {"this_property": ["Our DFT code, r²SCAN+rVV10 single point with density of states (10 atoms, 4×4×4 k-mesh, 576-point k-mesh for the density of states): 45 s on 16 vCPUs (Intel Xeon)."]}}